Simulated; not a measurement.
{"formula": "HfZrC2", "space_group": "P4/mmm", "property": "orbital make-up of the electronic states", "method": {"name": "r²SCAN, with Löwdin's projections of the states", "program": "our DFT code", "known_error": "In our tests on 61 crystals, our DFT code and VASP agreed within 0.05 eV on a centre and 1 point on a share nine times in ten, but another choice of orbitals often changes a share by 10 to 60% of itself, and typically moves a centre by 0.1 eV, or by 0.3 for an early metal's d and 0.7 for a metal's p."}, "notes": ["Our DFT code projects the states on free atoms' orbitals, made orthogonal by Löwdin's method, and our own script averages over energy, so counts and shares are approximate.", "A shell's centre is the mean energy of the middle 80% of its filled states, over all its element's atoms, and its marks are the means around their 10% and 90% points. Its count includes its share of the bonds, so a formally empty shell has one too.", "Energies are from the Fermi level, and states are counted down to −17 eV. A shell may have gaps between its marks, so its centre is a mean and needn't be a level. Weight in a distant band can pull a mark far out, and the centre too.", "Densities of states are of both spins, and are converged to about 5%, except beside narrow peaks and in dips. Those at the Fermi level are averaged over about 0.1 eV, so beside a steep edge they take in its tail.", "The rest of the states lies in shells that aren't named, such as most elements' outer s, or in no orbital, as between the atoms. Most metals' empty p shells aren't projected on, so their neighbours' counts and shares take in part of that weight.", "These states are calculated without spin–orbit coupling, which would split Hf 5d."], "structure": {"cell": {"a": 3.306, "c": 4.676}, "sites": [["Hf", "1a", 0, 0, 0], ["Zr", "1d", 0.5, 0.5, 0.5], ["C", "1b", 0, 0, 0.5], ["C", "1c", 0.5, 0.5, 0]], "relaxed_in": "r²SCAN", "starting_structure": "a calculated one from the Materials Project"}, "values": {"filled_shells": {"Hf 5d": {"electrons_per_atom": 2.7, "centre_eV": null, "lower_mark_eV": null, "upper_mark_eV": -1.5}, "Zr 4d": {"electrons_per_atom": 2.7, "centre_eV": null, "lower_mark_eV": null, "upper_mark_eV": -1.5}, "C 2p": {"electrons_per_atom": 3.3, "centre_eV": -2.7, "lower_mark_eV": -4.4, "upper_mark_eV": -1.2}}, "states_at_the_fermi_level_per_eV_per_atom": 0.12, "mean_states_per_eV_per_atom_in_ranges_from_the_fermi_level": {"−1.5 to 0 eV": 0.25, "−0.3 to 0 eV": 0.11, "0 to 0.3 eV": 0.12, "0 to 1.5 eV": 0.17}, "shares_at_the_fermi_level_percent": {"C 2p": 64, "Zr 4d": 16, "Hf 5d": 16, "the rest": 4}, "states_at_the_fermi_level_per_eV_per_atom_of_its_element": {"Hf 5d": 0.075, "Zr 4d": 0.08, "C 2p": 0.16}}, "ground_state": {"method": "r²SCAN", "program": "our DFT code", "energy_above_hull_meV_per_atom": 5, "magnetic_order": "none"}, "notes_on_the_results": {"notes": ["Part of Hf 5d lies far down, among the s bands, which pull its lower mark down to −10.1 eV, and can pull its centre too, which comes out at −3.57 eV, so neither is given as a value.", "Part of Zr 4d lies far down, among the s bands, which pull its lower mark down to −9.5 eV, and can pull its centre too, which comes out at −3.39 eV, so neither is given as a value.", "Within 1.5 eV of the Fermi level the density of states, per eV and atom and averaged over about 0.1 eV, is highest (0.46) at the lower end of that range. Within 1.5 eV of the Fermi level it is lowest (0.10) at −0.15 eV."]}, "run_times": {"this_property": ["Our DFT code, r²SCAN single point with density of states (4 atoms, 968 k-points, 5,600-point k-mesh for the density of states): 19 s on 4 vCPUs (AMD EPYC)."]}}